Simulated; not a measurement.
{"formula": "Cr2Cu3Sb4", "space_group": "P6_3/mmc", "property": "magnetic ground state among collinear orders", "method": {"name": "r²SCAN", "program": "dft", "known_error": "On metals of V to Ni other than oxides and halides in our tests, it told rightly whether a magnet has a net moment or is an antiferromagnet in 82 of 96, made strong magnets' net moments 14% too large on average, and gave moments to 13 of 22 that have no magnetic order. Its competing phases and elements may have used any of our builds. Put on one zero, their energies agreed within 0.13 meV per atom in nine of ten, but about one magnetic run in fifty ended in another state."}, "notes": ["The moments are spins alone, and a site's is that within a sphere whose radius is about 0.4 of its atom's shortest bond.", "A label such as Cr1 counts that element's sites, in the structure's order.", "The values with spin–orbit coupling rest on a further run, with no atom moved and the spins started along c. All the others leave it out.", "r²SCAN puts the magnetic metals Cr, Fe and Co too low in energy beside many of their compounds, so one that has been made can seem unstable, most of all where that element is among its competing phases.", "Plain r²SCAN's moments in the antiferromagnetic metals that we tested were about right where the measured ones are large, but 1 to 2 μB too high where those are about 2 μB or less. Plain r²SCAN also gives moments, small or large, to many metals that have no magnetic order."], "caution": "Some of these results are doubtful; see the notes after them.", "values": {"magnetic_order": "antiferromagnetic", "kind_of_order_is_decided_in_this_method": true, "net_moment_μB_per_formula_unit": 0.0, "site_moments_μB": {"Cr1": [2.49, -2.49, 2.44, -2.44], "Cr2": [2.71, -2.71, 2.54, -2.54], "Sb2": [0.05, -0.05, 0.0]}, "with_spin_orbit": {"sizes_of_spin_moments_μB": {"Cr": {"from": 2.43, "to": 2.71}}}, "without_it_on_the_same_k_points": {"sizes_of_spin_moments_μB": {"Cr": {"from": 2.42, "to": 2.7}}}, "list_of_orders": [{"order": "the ground state's order (spins opposed in half of the Cr1–Cr1 pairs at 2.67 Å, 3/4 of the Cr1–Cr2 pairs at 5.07 Å and half of the Cr2–Cr2 pairs at 5.57 Å)", "energy_meV_per_magnetic_atom": -115}, {"order": "spins opposed in all of the Cr1–Cr1 pairs at 2.67 Å, half of the Cr1–Cr2 pairs at 5.07 Å and none of the Cr2–Cr2 pairs at 5.57 Å", "energy_meV_per_magnetic_atom": -95}, {"order": "spins opposed in half of the Cr1–Cr1 pairs at 2.67 Å, 1/4 of the Cr1–Cr2 pairs at 5.07 Å and half of the Cr2–Cr2 pairs at 5.57 Å", "energy_meV_per_magnetic_atom": -82}, {"order": "parallel spins", "energy_meV_per_magnetic_atom": 0}]}, "structure": {"cell": {"a": 8.508, "c": 5.309}, "sites": [["Cr", "2a", 0, 0, 0], ["Cr", "2c", "1/3", "2/3", 0.25], ["Cu", "6g", 0.5, 0, 0], ["Sb", "2d", "1/3", "2/3", 0.75], ["Sb", "6h", 0.1561, 0.3122, 0.25]], "relaxed_in": "r²SCAN", "starting_structure": "a guess, made by putting other elements into another crystal's structure, and relaxing or resizing it with learned potentials"}, "ground_state": {"method": "r²SCAN", "program": "dft", "energy_above_hull_meV_per_atom": 109}, "notes_on_the_results": {"notes": ["By their coarse meshes of k-points, the list's energies can be several meV off.", "Spins are opposed in half of the Cr1–Cr1 pairs at 2.65 Å.", "This is the lowest state found from 11 collinear starts. The list's distances and energies, per Cr, are from rougher runs with fewer k-points, on the structure relaxed from parallel spins. With the two compared states relaxed and with the full k-points, this state lies 132 meV per Cr below parallel spins. The list leaves out further states, from −80 up.", "By our own fit to the orders' energies, the Cr1–Cr1 pairs at 2.67 Å favour opposed spins, yet this order has half of them parallel. So a non-collinear order, which this search leaves out, is likely to be lower.", "In its magnetic order, a distortion shifts atoms by up to 0.07 Å, which is averaged out in the structure that is given."]}}